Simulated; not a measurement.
{"formula": "YTi2Ga4", "space_group": "I4/mmm", "property": "pair of antisites", "of": {"defect": "two of Ga, Ti and Y on each other's sites", "charge": 0}, "method": {"name": "r²SCAN supercell, relaxed in a fixed cell", "program": "dft", "known_error": "It wasn't checked against measurement; in our tests larger cells changed it by up to 0.52 eV, and may change it by more where the two atoms aren't neighbours or leave their sites."}, "notes": ["The remaining notes are on the crystal's structure and ground state.", "r²SCAN can give a metal moments that are too large, or that the real one lacks, and can choose the wrong order."], "caution": "Some of these results are doubtful; see the notes after them.", "structure": {"cell": {"a": 6.68, "c": 5.547}, "sites": [["Y", "2a", 0, 0, 0], ["Ti", "4d", 0, 0.5, 0.25], ["Ga", "8h", 0.3057, 0.3057, 0]], "relaxed_in": "r²SCAN", "starting_structure": "a measured one from the Crystallography Open Database"}, "values": {"energy_to_exchange_two_nearby_atoms_eV": null}, "ground_state": {"method": "r²SCAN", "program": "dft", "energy_above_hull_meV_per_atom": 24, "magnetic_order": "antiferromagnetic"}, "notes_on_the_results": {"notes": ["Those differ slightly, which adds to the error of any difference between the runs, and can by itself fail a check.", "Its energy isn't settled. It changes the moments of atoms over 5.0 Å away by up to 0.5 μB, so the supercell has left the crystal's magnetic state. In a supercell of 56 atoms that repeats every 11.0 Å, the calculation gave 1.86 eV for the exchange of Ti–Y (3.62 Å). The cell's net moment changed by 3.18 μB. A lone swap's energy in this crystal may be very different, so nothing here counts as a value. A learned potential (PET-OMat) gave DFT its first guess."]}, "run_times": {"this_property": ["The learned potential PET-OMat, relaxations of a supercell with an antisite pair (56 atoms, 3 defect positions): 27 s on 16 vCPUs (AMD EPYC).", "r²SCAN relaxation in a fixed cell, with its SCF unconverged (56 atoms, 3×3×3 k-mesh, spin-polarised): 26 min on 16 vCPUs (Intel Xeon).", "r²SCAN relaxation in a fixed cell (56 atoms, 3×3×3 k-mesh, spin-polarised, 6 steps): 38 min on 32 vCPUs (AMD EPYC).", "r²SCAN single point, 4 runs (spin-polarised): from 36 s (14 atoms, 576 k-points) to 14 min (56 atoms, 144 k-points) on 16 vCPUs (Intel Xeon), summing to 25 min.", "r²SCAN single point (14 atoms, 108 k-points, spin-polarised): 44 s on 4 vCPUs (Intel Xeon).", "r²SCAN relaxation in a fixed cell, 2 runs (56 atoms, 3×3×3 k-mesh, spin-polarised): 3.0 min (4 steps) and 4.0 min (5 steps) on 16 vCPUs (Intel Xeon).", "Together these used 36 vCPU-hours.", "Its runs, timed or not, include those on the perfect crystal."]}}